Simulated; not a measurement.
{"formula": "ZnNi(CN)4", "space_group": "P4_2/mcm", "property": "shifts of the vibrations at Γ with pressure", "method": {"name": "harmonic modes at Γ, from force constants by perturbation theory in r²SCAN, in cells with 2% less and more volume, with the shape and atoms relaxed", "program": "The DFT code, with our own scripts for the modes and their slopes", "known_error": "In our tests on 14 insulators without moments, half of 62 measured slopes, all under 10 cm⁻¹ per GPa, were met within 0.4, and nine in ten within 1.1."}, "notes": ["A Grüneisen parameter is −d ln ν/d ln V, and a slope is that times the frequency over the bulk modulus, both at zero pressure and 0 K.", "In our tests, two codes' Grüneisen parameters differed by up to 0.15 for lines above 170 cm⁻¹, and mostly by up to 0.4 for those from 90 to 150, and none under 90 was compared. For a line near 90 cm⁻¹ that pressure softens fast, they were −5.9 and −4.4.", "Polar modes are taken at their transverse frequencies.", "The remaining notes are on the crystal's structure and ground state.", "The gap in r²SCAN is typically 20 to 30% too narrow, by our tests."], "caution": "Some of these results are doubtful; see the notes after them.", "structure": {"cell": {"a": 5.231, "c": 12.982}, "sites": [["Zn", "2b", 0, 0, 0.25], ["Ni", "2c", 0.5, 0.5, 0], ["C", "8o", 0.3242, 0.3242, 0.0989], ["N", "8o", 0.2108, 0.2108, 0.1603]], "relaxed_in": "r²SCAN", "starting_structure": "a calculated one from the Open Quantum Materials Database"}, "values": {"highest_mode_slope_cm-1_per_GPa": 11.8, "highest_mode_gruneisen_parameter": 0.2, "least_gruneisen_parameter_of_modes_from_50_cm-1": null, "modes": [{"frequency_cm-1": 53, "symmetry": "Eu", "allowed_in": "infrared", "gruneisen_parameter": -4.0, "slope_cm-1_per_GPa": -5.4, "kinetic_energy_and_motion": "Ni 53%, C 24%"}, {"frequency_cm-1": 67, "symmetry": "Eg", "allowed_in": "Raman", "gruneisen_parameter": -6.7, "slope_cm-1_per_GPa": -11.3, "kinetic_energy_and_motion": "N 67%, C 27%; shifts CN groups"}, {"frequency_cm-1": 95, "symmetry": "A2g", "allowed_in": "neither Raman nor infrared", "gruneisen_parameter": -1.6, "slope_cm-1_per_GPa": -3.9, "kinetic_energy_and_motion": "N 70%, C 30%; shifts CN groups"}, {"frequency_cm-1": 109, "symmetry": "Eg", "allowed_in": "Raman", "gruneisen_parameter": -1.0, "slope_cm-1_per_GPa": -2.7, "kinetic_energy_and_motion": "N 56%, C 31%; shifts CN groups"}, {"frequency_cm-1": 123, "symmetry": "B2u", "allowed_in": "neither Raman nor infrared", "gruneisen_parameter": -1.2, "slope_cm-1_per_GPa": -3.6, "kinetic_energy_and_motion": "N 84%, C 16%; shifts CN groups"}, {"frequency_cm-1": 137, "symmetry": "Eu", "allowed_in": "infrared", "gruneisen_parameter": null, "slope_cm-1_per_GPa": null, "kinetic_energy_and_motion": "N 80%; shifts CN groups"}, {"frequency_cm-1": 148, "symmetry": "B1u", "allowed_in": "neither Raman nor infrared", "gruneisen_parameter": 0.7, "slope_cm-1_per_GPa": 2.8, "kinetic_energy_and_motion": "N 43%, C 29%, Ni 29%; shifts CN groups"}, {"frequency_cm-1": 154, "symmetry": "B1g", "allowed_in": "Raman", "gruneisen_parameter": -0.3, "slope_cm-1_per_GPa": -1.4, "kinetic_energy_and_motion": "N 57%, C 43%; shifts CN groups"}, {"frequency_cm-1": 181, "symmetry": "Eg", "allowed_in": "Raman", "gruneisen_parameter": -0.05, "slope_cm-1_per_GPa": -0.2, "kinetic_energy_and_motion": "Zn 75%"}, {"frequency_cm-1": 183, "symmetry": "B2g", "allowed_in": "Raman", "gruneisen_parameter": 1.87, "slope_cm-1_per_GPa": 8.8, "kinetic_energy_and_motion": "Zn 62%, N 32%"}, {"frequency_cm-1": 188, "symmetry": "A1u", "allowed_in": "neither Raman nor infrared", "gruneisen_parameter": -0.11, "slope_cm-1_per_GPa": -0.5, "kinetic_energy_and_motion": "N 80%, C 20%; shifts CN groups"}, {"frequency_cm-1": 199, "symmetry": "Eu", "allowed_in": "infrared", "gruneisen_parameter": -1.3, "slope_cm-1_per_GPa": -6.7, "kinetic_energy_and_motion": "N 71%; shifts CN groups"}, {"frequency_cm-1": 202, "symmetry": "A2u", "allowed_in": "infrared", "gruneisen_parameter": 0.14, "slope_cm-1_per_GPa": 0.7, "kinetic_energy_and_motion": "N 45%, Zn 44%"}, {"frequency_cm-1": 208, "symmetry": "A1g", "allowed_in": "Raman", "gruneisen_parameter": 0.17, "slope_cm-1_per_GPa": 0.9, "kinetic_energy_and_motion": "N 88%; shifts CN groups"}, {"frequency_cm-1": 226, "symmetry": "B2g", "allowed_in": "Raman", "gruneisen_parameter": -0.15, "slope_cm-1_per_GPa": -0.9, "kinetic_energy_and_motion": "N 60%, Zn 31%; shifts CN groups"}, {"frequency_cm-1": 246, "symmetry": "Eu", "allowed_in": "infrared", "gruneisen_parameter": 0.34, "slope_cm-1_per_GPa": 2.1, "kinetic_energy_and_motion": "Ni 42%, Zn 40%"}, {"frequency_cm-1": 252, "symmetry": "B1u", "allowed_in": "neither Raman nor infrared", "gruneisen_parameter": null, "slope_cm-1_per_GPa": null, "kinetic_energy_and_motion": "N 57%, Ni 38%"}, {"frequency_cm-1": 278, "symmetry": "A2u", "allowed_in": "infrared", "gruneisen_parameter": 1.87, "slope_cm-1_per_GPa": 13.3, "kinetic_energy_and_motion": "Ni 40%, N 35%, Zn 21%"}, {"frequency_cm-1": 325, "symmetry": "A2g", "allowed_in": "neither Raman nor infrared", "gruneisen_parameter": -1.07, "slope_cm-1_per_GPa": -8.9, "kinetic_energy_and_motion": "C 70%, N 30%; turns CN groups"}, {"frequency_cm-1": 332, "symmetry": "Eg", "allowed_in": "Raman", "gruneisen_parameter": -0.78, "slope_cm-1_per_GPa": -6.6, "kinetic_energy_and_motion": "C 63%, N 37%; turns CN groups"}, {"frequency_cm-1": 340, "symmetry": "B1g", "allowed_in": "Raman", "gruneisen_parameter": -0.93, "slope_cm-1_per_GPa": -8.1, "kinetic_energy_and_motion": "C 57%, N 43%; turns CN groups"}, {"frequency_cm-1": 353, "symmetry": "Eg", "allowed_in": "Raman", "gruneisen_parameter": null, "slope_cm-1_per_GPa": null, "kinetic_energy_and_motion": "C 68%, N 31%; turns CN groups"}, {"frequency_cm-1": 421, "symmetry": "B2u", "allowed_in": "neither Raman nor infrared", "gruneisen_parameter": -0.31, "slope_cm-1_per_GPa": -3.3, "kinetic_energy_and_motion": "C 84%, N 16%; turns CN groups"}, {"frequency_cm-1": 426, "symmetry": "A1u", "allowed_in": "neither Raman nor infrared", "gruneisen_parameter": -0.31, "slope_cm-1_per_GPa": -3.4, "kinetic_energy_and_motion": "C 80%, N 20%; turns CN groups"}, {"frequency_cm-1": 477, "symmetry": "A2u", "allowed_in": "infrared", "gruneisen_parameter": null, "slope_cm-1_per_GPa": null, "kinetic_energy_and_motion": "C 75%, N 22%"}, {"frequency_cm-1": 477, "symmetry": "Eu", "allowed_in": "infrared", "gruneisen_parameter": -0.12, "slope_cm-1_per_GPa": -1.4, "kinetic_energy_and_motion": "C 69%, Ni 16%; turns CN groups"}, {"frequency_cm-1": 485, "symmetry": "Eu", "allowed_in": "infrared", "gruneisen_parameter": null, "slope_cm-1_per_GPa": null, "kinetic_energy_and_motion": "C 73%, N 22%; turns CN groups"}, {"frequency_cm-1": 490, "symmetry": "B1u", "allowed_in": "neither Raman nor infrared", "gruneisen_parameter": null, "slope_cm-1_per_GPa": null, "kinetic_energy_and_motion": "C 75%, N 25%; turns CN groups"}, {"frequency_cm-1": 519, "symmetry": "B2g", "allowed_in": "Raman", "gruneisen_parameter": null, "slope_cm-1_per_GPa": null, "kinetic_energy_and_motion": "C 87%; turns CN groups"}, {"frequency_cm-1": 519, "symmetry": "A1g", "allowed_in": "Raman", "gruneisen_parameter": null, "slope_cm-1_per_GPa": null, "kinetic_energy_and_motion": "C 88%; turns CN groups"}, {"frequency_cm-1": 557, "symmetry": "Eg", "allowed_in": "Raman", "gruneisen_parameter": 1.1, "slope_cm-1_per_GPa": 15.7, "kinetic_energy_and_motion": "N 52%, C 43%; shifts CN groups"}, {"frequency_cm-1": 563, "symmetry": "B2g", "allowed_in": "Raman", "gruneisen_parameter": 1.22, "slope_cm-1_per_GPa": 17.6, "kinetic_energy_and_motion": "N 51%, C 42%; shifts CN groups"}, {"frequency_cm-1": 564, "symmetry": "A1g", "allowed_in": "Raman", "gruneisen_parameter": 1.03, "slope_cm-1_per_GPa": 14.9, "kinetic_energy_and_motion": "N 55%, C 45%; shifts CN groups"}, {"frequency_cm-1": 598, "symmetry": "Eu", "allowed_in": "infrared", "gruneisen_parameter": 0.9, "slope_cm-1_per_GPa": 13.8, "kinetic_energy_and_motion": "Ni 35%, C 35%, N 27%; stretches Ni–C"}, {"frequency_cm-1": 602, "symmetry": "A2u", "allowed_in": "infrared", "gruneisen_parameter": 0.89, "slope_cm-1_per_GPa": 13.7, "kinetic_energy_and_motion": "C 36%, Ni 33%, N 28%; stretches Ni–C"}, {"frequency_cm-1": 604, "symmetry": "B1u", "allowed_in": "neither Raman nor infrared", "gruneisen_parameter": 0.82, "slope_cm-1_per_GPa": 12.7, "kinetic_energy_and_motion": "C 38%, Ni 33%, N 29%; stretches Ni–C"}, {"frequency_cm-1": 2227, "symmetry": "Eu", "allowed_in": "infrared", "gruneisen_parameter": 0.19, "slope_cm-1_per_GPa": 10.7, "kinetic_energy_and_motion": "C 54%, N 46%; stretches C–N"}, {"frequency_cm-1": 2231, "symmetry": "A2u", "allowed_in": "infrared", "gruneisen_parameter": 0.19, "slope_cm-1_per_GPa": 10.9, "kinetic_energy_and_motion": "C 54%, N 46%; stretches C–N"}, {"frequency_cm-1": 2241, "symmetry": "Eg", "allowed_in": "Raman", "gruneisen_parameter": 0.19, "slope_cm-1_per_GPa": 10.9, "kinetic_energy_and_motion": "C 55%, N 45%; stretches C–N"}, {"frequency_cm-1": 2249, "symmetry": "B1u", "allowed_in": "neither Raman nor infrared", "gruneisen_parameter": 0.2, "slope_cm-1_per_GPa": 11.4, "kinetic_energy_and_motion": "C 54%, N 46%; stretches C–N"}, {"frequency_cm-1": 2271, "symmetry": "B2g", "allowed_in": "Raman", "gruneisen_parameter": 0.2, "slope_cm-1_per_GPa": 11.7, "kinetic_energy_and_motion": "C 55%, N 45%; stretches C–N"}, {"frequency_cm-1": 2273, "symmetry": "A1g", "allowed_in": "Raman", "gruneisen_parameter": 0.2, "slope_cm-1_per_GPa": 11.8, "kinetic_energy_and_motion": "C 55%, N 45%; stretches C–N"}], "bulk_modulus_GPa": 39, "percent_change_of_axes_for_1_percent_of_volume": {"a": 0.79, "c": -0.58}}, "ground_state": {"method": "r²SCAN", "program": "dft", "energy_above_hull_meV_per_atom": 239, "magnetic_order": "none"}, "notes_on_the_results": {"notes": ["The lines at 137, 252, 353, 477, 485, 490, 519 and 519 cm⁻¹ move too unevenly on the two sides to have a single slope. Squeezing and stretching give Grüneisen parameters of −1.88 and −3.36 at 137 cm⁻¹; 1.60 and 0.80 at 252 cm⁻¹; 0.07 and −1.39 at 353 cm⁻¹; 0.52 and 0.14 at 477 cm⁻¹; 0.43 and 0.03 at 485 cm⁻¹; 0.37 and −0.03 at 490 cm⁻¹; 0.35 and −0.20 at 519 cm⁻¹; 0.35 and −0.21 at 519 cm⁻¹. Any other figure for such a line is the mean of the two sides', and counts as no value.", "Its harmonic spectrum, by frozen waves, leaves it unsettled whether any mode is imaginary. The lowest came out at 3i cm⁻¹ at Z."]}, "run_times": {"this_property": ["r²SCAN relaxation in a fixed cell, 7 runs (20 atoms, 100 k-points): from 8 s (2 steps) to 13 s (4 steps) on 16 vCPUs (AMD EPYC), summing to 75 s.", "r²SCAN DFPT Γ-point phonons with their ground state, 3 runs (20 atoms, 32 k-points): 29 to 39 s each on 16 vCPUs (Intel Xeon), summing to 1.8 min.", "Together these used 48 vCPU-minutes."]}}